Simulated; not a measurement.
{"formula": "CuIrO4", "space_group": "Cmmm", "property": "surface energy and work function", "of": {"face": "(1 1 0)", "termination": "half a plane of Cu, with O at 0.90 Å beneath it as cut"}, "method": {"name": "r²SCAN on a slab", "program": "dft", "known_error": "In our r²SCAN tests on four faces of Fe and Ni, work functions were 0.25 to 1.0 eV too low, and Fe's mean surface energy matched measurement; other magnets' are untested."}, "notes": ["The slab was started in the crystal's magnetic order, and no other was tried at the face.", "The surface stress is rough: in our test on one face of a metal, it went from 0.8 to 1.9 N/m with the mesh and the thickness.", "The moments are sizes, for each element's outermost atoms, however deep those lie. Each is within a sphere whose radius is about 0.4 of its atom's shortest bond, so a change in that bond at the face changes the value by that alone.", "The cut leaves half of one plane on each side, and a face that ends in a whole plane can have very different values.", "The cut breaks 21.7 Cu–O (1.94 to 2.00 Å) bonds per nm², for the two new faces together.", "The slab is bare and stoichiometric. A learned potential (PET-OMat) chose its cut and starting positions, from which r²SCAN relaxed it. A reconstruction may have been missed, and no other thickness was tried.", "The values leave out spin–orbit coupling.", "The remaining notes are on the crystal's structure and ground state.", "r²SCAN binds monovalent Cu in oxides too weakly against divalent Cu and the metal, by about 0.1 eV for each Cu atom in our test against measurement. So it makes Cu₂O unstable against CuO and Cu, though the real one is stable.", "Without a U, r²SCAN can turn an insulating oxide or halide with moments into a metal.", "The magnetic orders were compared without spin–orbit coupling, which is strong on Ir, and can change which is lowest.", "r²SCAN can give a metal moments that are too large, or that the real one lacks, and can choose the wrong order."], "values": {"surface_energy_J_per_m2": 1.17, "work_function_eV": 5.56, "tensile_surface_stress_averaged_over_directions_N_per_m": -1.6, "outer_atoms_move_out_from_slab_middle_A": {"Cu": -0.47}, "moment_within_spheres_of_topmost_atoms_μB": {"Cu": 0.15, "Ir": 0.14}, "their_moment_within_spheres_in_the_crystal_μB": {"Cu": 0.66, "Ir": 0.42}}, "structure": {"cell": {"a": 6.246, "b": 6.329, "c": 3.103}, "sites": [["Cu", "2a", 0, 0, 0], ["Ir", "2c", 0.5, 0, 0.5], ["O", "4h", 0.203, 0, 0.5], ["O", "4i", 0, 0.3064, 0]], "relaxed_in": "r²SCAN", "starting_structure": "a calculated one, made by putting other elements into a structure from the Materials Project or the Crystallography Open Database and relaxing it with the learned potential PET-OMat", "slab": {"atoms": 72, "thickness_A": 13.3, "surface_cell": {"a": 6.21, "b": 9.42, "gamma": 70.8}}}, "ground_state": {"method": "r²SCAN", "program": "dft", "energy_above_hull_meV_per_atom": 21, "magnetic_order": "antiferromagnetic"}, "notes_on_the_results": {"notes": ["The remaining notes are on the crystal's structure and ground state.", "Another structure of this formula, one from Alexandria in space group I4_1md, lies 9 meV per atom below the crystal."]}, "run_times": {"this_property": ["The learned potential PET-OMat, first guess at the structure, which DFT may not use (12 atoms): 10 s on 4 vCPUs (AMD EPYC).", "The learned potential PET-OMat, screening and relaxations of candidate slabs, 3 runs (at most 96 atoms): from 47 s (1 face) to 6.5 min (13 faces) on 16 vCPUs (AMD EPYC), summing to 9.1 min.", "r²SCAN relaxation in a fixed cell, 3 runs (spin-polarised, cell with vacuum): from 55 s (24 atoms, 72 k-points, 5 steps) to 7.0 min (72 atoms, 36 k-points, 6 steps) on 16 vCPUs (AMD EPYC), summing to 8.9 min.", "r²SCAN single point, 6 runs (spin-polarised): from 20 s (12 atoms, 1,782 k-points) to 7.1 min (72 atoms, 81 k-points, cell with vacuum) on 16 vCPUs (AMD EPYC), summing to 12 min.", "Together these used 7.9 vCPU-hours.", "These runs were for 3 cuts of its faces together."]}}